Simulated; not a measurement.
{"material": "amorphous C₇₆Si₁₃H₁₁ at 2.265 g/cm³", "nominal_atomic_percent": {"C": 76.0, "H": 11.0, "Si": 13.0}, "how_its_cells_were_made": "Learned potentials (NEPs) cooled 6 melts of about 108 atoms (starting temperature 4000 K) at 35 to 140 K/ps, at the stated density. Of several coolings of each, the amorphous one of lowest energy was annealed by the learned potential PET-MAD. The amorphous ones were 5 from NEP89. VASP, in r²SCAN+rVV10 without spin, then relaxed each glass's atoms at 0 K. Springs hindered gas molecules from forming while it was hot. The density is an input. So fast a quench leaves far more dangling bonds than a real film has, and the composition may really crystallise or unmix.", "remarks": ["Some of these results are doubtful; see the notes after them."], "cell": "Number 5 of 5. One cell's values scatter about the glass's.", "atoms_in_the_cell": {"C": 83, "H": 12, "Si": 14}, "structure": {"method": "A learned potential's quench, last relaxed in r²SCAN+rVV10 by our DFT code.", "cubic_cell_side_angstrom": 10.092, "positions_angstrom": {"C": [[2.09, 6.36, 7.2], [5.71, 2.38, 8.39], [0.18, 4.76, 4.73], [9.43, 4.79, 0.18], [2.3, 0.09, 8.01], [5.19, 9.98, 5.85], [4.21, 3.43, 2.76], [9.35, 3.94, 6.78], [2.84, 8.59, 7.93], [1.72, 2.38, 4.23], [7.45, 7.16, 6.85], [4.61, 6.53, 9.36], [8.23, 2.05, 9.37], [8.64, 9.99, 0.97], [3.28, 6.41, 4.93], [4.57, 5.68, 8.31], [0.31, 3.82, 5.73], [0.38, 9.95, 9.39], [0.2, 0.86, 6.95], [3.51, 3.94, 6.76], [1.1, 2.66, 5.47], [5.84, 0.34, 6.93], [1.92, 3.15, 1.87], [3.81, 2.5, 0.49], [4.17, 8.95, 5.72], [3.13, 7.46, 4.04], [8.14, 2.39, 4.37], [8.45, 2.12, 5.66], [5.91, 5.27, 7.75], [3.42, 5.84, 2.15], [6.41, 1.08, 7.89], [2.53, 0.58, 9.42], [3.34, 6.64, 6.37], [6.51, 4.22, 2.39], [7.88, 5.6, 4.2], [3.23, 2.46, 1.92], [3.86, 9.79, 3.41], [2.75, 7.17, 2.59], [3.81, 1.29, 9.63], [6.13, 2.95, 9.7], [3.9, 9.33, 1.97], [3.64, 4.78, 3.16], [3.42, 2.48, 7.43], [8.03, 6.03, 2.64], [3.76, 3.97, 5.42], [0.19, 5.2, 2.49], [9.07, 0.9, 6.24], [7.63, 0.87, 8.65], [1.42, 3.29, 3.2], [9.35, 0.39, 2.04], [1.35, 3.88, 9.42], [8.24, 9.71, 8.7], [8.1, 4.39, 0.5], [9.19, 9.7, 9.78], [9.39, 5.95, 4.51], [7.57, 4.86, 1.72], [5.39, 3.62, 1.86], [0.02, 4.52, 9.08], [3.43, 5.45, 7.37], [0.46, 8.41, 7.57], [7.68, 8.36, 4.11], [7.55, 3.14, 9.89], [4.3, 2.04, 8.4], [1.45, 0.25, 0.13], [2.44, 1.44, 7.19], [0.7, 4.42, 3.49], [8.17, 3.23, 6.61], [6.72, 6.26, 7.45], [0.28, 4.75, 1.22], [3.53, 5.07, 4.5], [3.9, 8.04, 6.87], [8.56, 9.73, 5.91], [0.76, 9.89, 7.91], [5.18, 3.11, 0.58], [9.36, 4.67, 7.97], [8.13, 9.57, 4.59], [6.53, 0.75, 2.7], [1.23, 1.69, 6.55], [1.31, 3.85, 0.85], [9.56, 6.35, 3.0], [3.59, 8.75, 4.45], [1.64, 7.72, 7.67], [3.28, 8.17, 1.59]], "H": [[5.59, 6.57, 9.85], [1.33, 5.76, 6.72], [8.38, 5.04, 8.24], [9.53, 6.74, 5.25], [3.21, 3.24, 10.08], [6.28, 1.69, 2.19], [2.18, 4.49, 9.05], [9.3, 2.0, 9.49], [1.43, 2.9, 8.96], [4.44, 6.1, 1.81], [2.93, 5.44, 1.25], [4.86, 7.92, 7.37]], "Si": [[6.81, 9.66, 1.28], [4.87, 2.88, 4.46], [1.01, 10.02, 1.93], [8.22, 0.87, 3.39], [7.03, 3.91, 4.16], [7.0, 7.01, 5.04], [8.66, 8.51, 7.31], [7.04, 7.69, 2.54], [5.32, 0.65, 4.1], [2.58, 1.07, 3.14], [6.4, 3.6, 7.09], [0.84, 7.56, 2.11], [3.59, 8.02, 9.73], [4.74, 9.87, 0.33]]}}, "density": {"method": "It's an input.", "g_per_cm3": 2.26}, "pressure": {"method": "The static pressure at that density, in r²SCAN+rVV10 by our DFT code.", "known_error": "It was within 1.5 GPa of VASP's in 19 films. It depends on the quench, and isn't a prediction of a deposited film's stress.", "gpa": 2.1}, "thermal_conductivity": {"method": "Calculated by the harmonic theory of Allen and Feldman, in r²SCAN+rVV10 without spin, by our plane-wave PAW DFT code. That relaxed the cell's atoms again at its volume, to 0.003 eV/Å, and found its force constants by perturbation theory, at 500 eV and the k-point (¼, ¼, ¼). They were interpolated to 4×4×4 wavevectors. The long-ranged forces of the Born charges are left out in this cell, where the filled and empty levels at that k-point, which may be a defect's, lie within 0.5 eV, and the levels there are smeared by 0.05 eV. A mode's diffusivity sums its couplings to the others by the heat flux, and we gave that sum's delta function a Gaussian's standard deviation of 2.3 meV, which is four spacings of the lower half of the modes. The modes have Bose–Einstein statistics, and the structure is frozen at every temperature. Anharmonicity, the long free paths of sound waves, any electrons' heat and a film's interfaces are left out.", "known_error": "It failed its check, and can read far too low. For 17 films of silicon nitride, silicon and carbon at room temperature, it gave a median 0.7 of the measured value, and 0.4 to 1.0 for eight in ten. It told them apart no better than one constant does. Hydrogenated silicon came out at a third of the measured value, and a bulk diamond-like carbon at under a tenth. Three carbon films read 0.8 to 1.5 at room temperature, and 0.4 to 0.9 at 100 K.", "cautions": ["Some of these results are doubtful; see the notes after them."], "at_300_k_w_per_m_k": 1.07, "along_x_y_and_z_at_300_k_w_per_m_k": [1.02, 0.971, 1.23], "by_temperature_w_per_m_k": {"100 K": 0.365, "150 K": 0.599, "200 K": 0.796, "250 K": 0.952, "300 K": 1.07, "400 K": 1.24, "500 K": 1.35, "600 K": 1.41}, "notes_on_the_results": {"cautions": ["In this cell, halving or doubling the Gaussian changes the value at 100 K by 13%."]}}, "notes_on_the_results": {"remarks": ["1 of the 6 melts ended with crystallites or stacked layers, and is left out."]}, "run_times": ["r²SCAN+rVV10 relaxation, perturbation theory and Allen–Feldman sums in our DFT code (109 atoms): 477 s on 16 vCPUs (AMD EPYC)."]}